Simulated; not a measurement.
{"material": "amorphous SiO₂/largely crystalline HfO₂ with an oxide layer of 75% Ce and 25% Tc", "family": "dipole layers between amorphous silica and largely crystalline hafnia", "design": {"dopant": "Ce", "codopant": "Tc", "share": 25}, "added_cations_1e14_per_cm2": {"Ce": 5.44, "Tc": 1.81}, "method": "Learned potentials made this structure. NEP89 quenched the two films, and PET-MAD relaxed them, and then, with every mass set to 25 u, melted the middle of the stack at 5000 K, held it at 3200 K for 4.5 ps, cooled it to 1400 K in 9 ps and then to 100 K, and relaxed it. r²SCAN at 500 eV (PAW, Γ point, dipole correction) then relaxed it for up to 12 steps, towards 0.12 eV/Å. Atoms tagged 0 stayed where the potentials put them, and those tagged 2 moved as one body. The undoped stacks' and crystalline oxides' values were calculated beforehand in the DFT code, with the same PAW files. A threshold shift is the vacuum step of a blank, which is the same stack with a layer of HfO₂, less this stack's. In trials with Tc alone, no chain of bonds joined the silica to the hafnia in 8 of 11 cells. The shift of such a cell is that of two separate faces with the oxide between them, and not of a bonded gate stack.", "check_against_measurements": "This method missed its check: for six elements, differences between mean shifts were 0.32 V off, where 0.25 was allowed and predicting no change gives 0.44. That supports a large change's direction, and not its size. The other quantities are unchecked. No measured shift was compared for Ce. No measured shift was compared for Tc.", "limits": "There is no silicon channel, gate metal or fixed charge, and the layer was put at the interface by hand. The potentials have no explicit long-range electrostatics. PET-MAD's energies favour large dipoles more than r²SCAN's do, so it probably exaggerates differences between layers. The slab's free faces can set its gap. The melt's height is fixed by an assumed volume for each oxide, which the added thickness mostly repeats.", "note": "This is one small glass. Its step scatters from glass to glass by 0.6 to 1.2 V, depending on the layer, so only the mean of many is a prediction. A state's shares are as the DFT code divides it among the atoms, and another division would give other shares.", "zero_of_the_shifts": "The blank only adds HfO₂ to HfO₂, which should shift nothing, yet its vacuum step lies 0.26 ± 0.05 V from that of the stack with no layer, for an unknown cause. So the zero of these shifts is unsure by about that much, and those from the blank were mostly more negative than the measured ones.", "threshold_shift_of_all_cells_V": {"mean": -0.52, "standard_error": 0.061, "cells": 114, "mean_from_the_stack_with_no_layer": -0.253}, "r2SCAN": {"vacuum_step_hafnia_less_silica_eV": -1.223, "slab_gap_eV": 0.668, "highest_filled_state_shares": {"Si": 0.0, "O": 0.95, "Hf": 0.05, "Ce": 0.0, "Tc": 0.0}, "lowest_empty_state_shares": {"Si": 0.01, "O": 0.46, "Hf": 0.02, "Ce": 0.03, "Tc": 0.47}, "threshold_shift_V": -0.869, "largest_force_left_eV_per_angstrom": 0.097, "dopants": {"Ce": {"effective_coordination_number": 5.25, "oxygen_bond_angstrom": 2.251, "share_of_its_oxygens_on_Si": 0.41, "share_of_its_oxygens_on_Hf": 0.59}, "Tc": {"effective_coordination_number": 4.33, "oxygen_bond_angstrom": 1.751, "share_of_its_oxygens_on_Si": 0.11, "share_of_its_oxygens_on_Hf": 0.44}}, "Si_O_Si_bridges": 40, "oxygens_on_one_Si": 16, "O_O_bonds": 0}, "structure_from_the_learned_potentials": {"cell_angstrom": [10.5, 10.5, 30.0], "elements": "Si O Si Si Si O O O O Si O O Si O O O O O Si O O Si O O Si Si O Si O Si O O O O Si O O Si O Si O O O Si Si O Si Si Si O Si O O O Si O O O O O O O O Si O O O O O Si O O O Hf Hf Hf Hf Hf Hf O Hf O Hf O O O O O Hf Hf O O O O Hf O O O Hf O O O O O Hf O O O O Hf Hf Hf Hf O O O O O O O O Hf O Hf O O O Hf O O O O Hf O O O O Hf O Hf O O Hf O O O Ce O O O O O O O O O Ce O Tc O O O O Ce Ce O O Ce O Ce Tc", "tags": "111101100011101111100011001001100010010001111001001111000110010000110111121221211111212122211222211112121211212212112211112112211122112222221222111111111111111111111111111", "positions_angstrom": [[7.82, 8.817, 11.635], [9.026, 9.934, 11.587], [7.569, 6.289, 13.265], [2.646, 7.87, 9.215], [8.864, 7.868, 6.238], [10.126, 2.009, 11.608], [1.922, 7.49, 10.603], [5.533, 2.681, 6.575], [7.373, 4.471, 5.935], [2.384, 2.802, 8.791], [6.585, 9.243, 12.535], [9.249, 4.077, 10.223], [4.815, 5.606, 11.786], [10.433, 10.126, 8.466], [4.83, 0.395, 10.734], [8.684, 1.203, 9.658], [9.779, 7.264, 9.979], [3.124, 1.572, 9.481], [8.313, 7.381, 9.283], [9.747, 3.645, 5.286], [7.304, 3.575, 8.379], [9.928, 2.061, 5.666], [6.321, 5.642, 12.45], [0.534, 3.546, 14.405], [4.35, 5.27, 8.695], [6.373, 3.944, 7.086], [3.331, 9.35, 9.236], [0.784, 9.171, 7.454], [3.167, 4.187, 8.576], [3.35, 8.038, 12.953], [0.881, 4.39, 11.8], [6.188, 0.344, 5.556], [8.029, 0.079, 7.402], [1.421, 7.861, 8.139], [0.077, 3.374, 10.824], [2.064, 2.247, 7.327], [4.922, 0.519, 7.909], [6.772, 1.594, 13.543], [10.311, 8.581, 6.317], [8.949, 4.845, 6.068], [3.718, 6.763, 8.774], [10.064, 1.04, 14.161], [8.392, 7.417, 12.315], [8.461, 4.572, 8.917], [4.086, 0.286, 9.292], [1.906, 10.106, 6.771], [2.13, 1.106, 6.194], [8.855, 1.031, 11.266], [5.07, 1.144, 6.409], [5.334, 5.141, 7.426], [3.739, 6.284, 17.496], [3.448, 9.642, 12.545], [2.269, 6.344, 16.806], [7.664, 5.901, 9.358], [7.746, 10.481, 5.796], [3.649, 1.097, 5.61], [9.071, 6.394, 5.563], [4.979, 5.123, 10.217], [1.877, 7.366, 13.137], [9.815, 1.931, 7.295], [0.899, 1.515, 5.195], [0.08, 0.773, 18.864], [9.45, 4.824, 7.625], [9.256, 0.728, 8.234], [8.181, 7.773, 7.723], [7.981, 8.925, 5.356], [4.28, 7.153, 11.937], [7.57, 1.467, 12.12], [8.751, 1.072, 5.079], [4.056, 0.625, 12.167], [7.415, 8.456, 10.107], [1.01, 3.029, 9.57], [7.048, 7.095, 14.598], [7.11, 9.141, 24.492], [9.79, 9.278, 18.244], [8.86, 6.557, 23.393], [5.358, 1.305, 23.391], [3.618, 5.116, 20.74], [5.358, 6.554, 23.394], [0.556, 6.004, 18.891], [6.981, 0.243, 20.341], [1.876, 1.197, 21.236], [9.181, 2.262, 18.585], [1.97, 4.052, 20.759], [1.857, 10.436, 24.862], [5.279, 6.37, 21.312], [0.113, 5.148, 22.914], [5.555, 0.378, 18.781], [0.109, 9.144, 24.493], [1.858, 6.555, 23.398], [0.106, 10.397, 22.909], [1.846, 6.598, 21.236], [8.398, 1.989, 16.7], [3.607, 10.392, 22.907], [0.109, 3.891, 24.495], [7.11, 2.418, 23.103], [1.856, 2.742, 24.918], [5.429, 1.191, 21.258], [2.314, 3.406, 13.204], [7.302, 2.617, 19.208], [5.608, 2.503, 16.979], [8.86, 7.992, 24.92], [7.003, 8.802, 20.406], [5.358, 10.434, 24.863], [6.234, 3.99, 18.282], [0.11, 7.674, 23.103], [6.931, 9.13, 16.543], [4.479, 4.867, 17.168], [8.857, 10.434, 24.867], [1.86, 7.911, 19.646], [8.86, 1.306, 23.392], [3.609, 9.141, 24.491], [0.17, 0.328, 20.832], [1.859, 7.995, 24.921], [3.044, 1.362, 17.863], [4.784, 0.038, 16.096], [7.111, 10.391, 22.907], [3.608, 7.667, 23.105], [6.591, 5.904, 19.001], [1.766, 10.166, 15.257], [9.968, 3.903, 17.503], [3.657, 2.936, 16.7], [0.108, 2.425, 23.1], [6.758, 0.702, 16.989], [8.814, 0.984, 21.143], [7.11, 7.668, 23.104], [8.856, 5.183, 24.864], [7.111, 6.882, 20.646], [5.218, 1.117, 13.225], [0.125, 8.928, 20.196], [5.359, 2.742, 24.917], [3.605, 5.14, 22.911], [0.195, 4.997, 20.807], [8.955, 6.313, 21.226], [7.106, 5.142, 22.909], [3.608, 2.418, 23.103], [5.357, 5.183, 24.867], [3.608, 3.89, 24.494], [8.86, 2.742, 24.92], [1.856, 1.307, 23.389], [8.708, 7.662, 18.24], [5.359, 7.993, 24.918], [7.109, 3.889, 24.492], [1.859, 5.184, 24.874], [8.157, 0.156, 18.551], [3.247, 2.9, 14.866], [9.071, 3.645, 15.069], [7.12, 0.532, 14.762], [7.403, 4.861, 16.761], [9.806, 3.478, 20.078], [4.591, 3.697, 19.661], [3.343, 6.398, 19.111], [8.792, 5.302, 13.593], [7.192, 3.021, 14.138], [4.028, 8.066, 14.437], [3.094, 9.444, 19.537], [0.343, 6.812, 11.796], [9.67, 9.743, 16.235], [0.734, 5.216, 17.254], [3.755, 4.634, 12.553], [4.652, 7.573, 17.157], [10.331, 5.923, 16.005], [1.208, 8.644, 17.837], [7.161, 6.966, 16.962], [5.855, 9.144, 14.537], [1.936, 3.901, 17.299], [2.861, 1.728, 12.286], [3.338, 9.671, 17.214], [10.34, 8.847, 13.677], [3.749, 1.314, 19.996], [0.109, 10.077, 14.801]]}, "structure_after_r2SCAN": {"cell_angstrom": [10.5, 10.5, 30.0], "elements": "Si O Si Si Si O O O O Si O O Si O O O O O Si O O Si O O Si Si O Si O Si O O O O Si O O Si O Si O O O Si Si O Si Si Si O Si O O O Si O O O O O O O O Si O O O O O Si O O O Hf Hf Hf Hf Hf Hf O Hf O Hf O O O O O Hf Hf O O O O Hf O O O Hf O O O O O Hf O O O O Hf Hf Hf Hf O O O O O O O O Hf O Hf O O O Hf O O O O Hf O O O O Hf O Hf O O Hf O O O Ce O O O O O O O O O Ce O Tc O O O O Ce Ce O O Ce O Ce Tc", "tags": "111101100011101111100011001001100010010001111001001111000110010000110111121221211111212122211222211112121211212212112211112112211122112222221222111111111111111111111111111", "positions_angstrom": [[7.965, 8.759, 11.614], [9.121, 9.916, 11.563], [7.789, 6.12, 13.136], [2.663, 7.888, 9.195], [8.864, 7.868, 6.238], [10.137, 1.995, 11.636], [2.034, 7.475, 10.623], [5.533, 2.681, 6.575], [7.373, 4.471, 5.935], [2.384, 2.802, 8.791], [6.709, 9.144, 12.505], [9.306, 4.08, 10.236], [4.971, 5.569, 11.788], [10.433, 10.126, 8.466], [4.882, 0.343, 10.726], [8.704, 1.218, 9.655], [9.859, 7.205, 9.947], [3.178, 1.61, 9.501], [8.387, 7.337, 9.261], [9.747, 3.645, 5.286], [7.304, 3.575, 8.379], [9.928, 2.061, 5.666], [6.536, 5.528, 12.301], [0.9, 3.515, 14.476], [4.35, 5.27, 8.695], [6.373, 3.944, 7.086], [3.313, 9.378, 9.221], [0.784, 9.171, 7.454], [3.167, 4.187, 8.576], [3.428, 7.991, 13.046], [1.006, 4.306, 11.793], [6.188, 0.344, 5.556], [8.029, 0.079, 7.402], [1.421, 7.861, 8.139], [0.12, 3.338, 10.836], [2.064, 2.247, 7.327], [4.922, 0.519, 7.909], [6.879, 1.416, 13.532], [10.311, 8.581, 6.317], [8.949, 4.845, 6.068], [3.718, 6.763, 8.774], [10.19, 1.081, 14.18], [8.582, 7.384, 12.328], [8.485, 4.544, 8.924], [4.102, 0.297, 9.298], [1.906, 10.106, 6.771], [2.13, 1.106, 6.194], [8.895, 1.003, 11.244], [5.07, 1.144, 6.409], [5.334, 5.141, 7.426], [4.293, 5.986, 17.209], [3.462, 9.535, 12.476], [2.815, 5.981, 16.486], [7.706, 5.879, 9.375], [7.746, 10.481, 5.796], [3.649, 1.097, 5.61], [9.071, 6.394, 5.563], [5.009, 5.158, 10.203], [2.024, 7.185, 13.177], [9.815, 1.931, 7.295], [0.899, 1.515, 5.195], [0.69, 0.46, 18.619], [9.45, 4.824, 7.625], [9.256, 0.728, 8.234], [8.181, 7.773, 7.723], [7.981, 8.925, 5.356], [4.498, 7.103, 12.172], [7.579, 1.395, 12.061], [8.751, 1.072, 5.079], [4.148, 0.498, 12.185], [7.516, 8.407, 10.113], [1.0, 2.972, 9.558], [7.239, 6.81, 14.516], [7.803, 8.905, 24.26], [10.305, 8.998, 18.048], [9.553, 6.321, 23.162], [6.051, 1.07, 23.159], [4.274, 4.893, 20.515], [6.051, 6.319, 23.163], [1.136, 5.729, 18.651], [7.659, -0.014, 20.249], [2.55, 0.91, 20.984], [9.772, 1.954, 18.433], [2.628, 3.831, 20.59], [2.55, 10.2, 24.63], [5.951, 6.119, 21.07], [0.806, 4.913, 22.682], [6.205, 0.09, 18.696], [0.802, 8.908, 24.261], [2.551, 6.32, 23.166], [0.799, 10.162, 22.677], [2.512, 6.379, 20.993], [8.894, 1.742, 16.574], [4.3, 10.157, 22.675], [0.802, 3.656, 24.263], [7.803, 2.182, 22.871], [2.55, 2.506, 24.687], [6.098, 0.968, 21.065], [2.552, 3.328, 13.225], [7.916, 2.356, 19.074], [6.125, 2.199, 16.888], [9.553, 7.757, 24.688], [7.642, 8.545, 20.245], [6.051, 10.198, 24.632], [6.813, 3.686, 18.133], [0.803, 7.438, 22.871], [7.448, 8.858, 16.398], [5.081, 4.592, 16.948], [9.55, 10.199, 24.636], [2.442, 7.616, 19.384], [9.553, 1.07, 23.161], [4.302, 8.906, 24.26], [0.859, 0.022, 20.599], [2.552, 7.76, 24.69], [3.598, 1.055, 17.67], [5.271, -0.255, 16.071], [7.804, 10.156, 22.676], [4.301, 7.432, 22.874], [7.18, 5.625, 18.794], [2.052, 10.421, 15.127], [10.539, 3.649, 17.271], [4.165, 2.692, 16.576], [0.802, 2.19, 22.868], [7.263, 0.42, 16.877], [9.526, 0.753, 20.894], [7.803, 7.432, 22.872], [9.549, 4.948, 24.633], [7.795, 6.624, 20.426], [5.322, 0.916, 13.269], [0.724, 8.633, 19.948], [6.052, 2.506, 24.685], [4.298, 4.905, 22.68], [0.863, 4.739, 20.609], [9.643, 6.057, 20.99], [7.8, 4.906, 22.677], [4.301, 2.183, 22.872], [6.05, 4.947, 24.635], [4.301, 3.654, 24.263], [9.554, 2.507, 24.689], [2.549, 1.072, 23.157], [9.211, 7.397, 18.163], [6.052, 7.757, 24.686], [7.802, 3.654, 24.261], [2.552, 4.949, 24.642], [8.755, -0.114, 18.387], [3.63, 2.773, 14.777], [9.291, 3.456, 14.95], [7.388, 0.316, 14.654], [7.99, 4.57, 16.564], [10.464, 3.26, 19.792], [5.199, 3.439, 19.452], [3.906, 6.125, 18.816], [9.029, 5.139, 13.404], [7.324, 2.83, 14.159], [4.01, 8.252, 14.571], [3.623, 9.152, 19.195], [0.483, 6.673, 11.756], [10.095, 9.419, 15.996], [1.258, 4.939, 17.035], [3.945, 4.574, 12.55], [5.171, 7.288, 16.842], [10.822, 5.83, 15.925], [1.719, 8.315, 17.538], [7.647, 6.715, 16.84], [6.153, 8.855, 14.512], [2.511, 3.646, 17.293], [2.974, 1.623, 12.319], [3.596, 9.397, 16.822], [10.844, 9.065, 13.328], [4.426, 0.935, 19.763], [0.428, 10.129, 14.628]]}, "run_times": ["melt and quench of 2 cells with the learned potential PET-MAD, 64 runs (171 atoms): 2,659 to 7,281 s each on 4 vCPUs (AMD EPYC, Intel Xeon).", "r²SCAN relaxation, 127 runs (171 atoms): 703 to 15,956 s each on 16 vCPUs (AMD EPYC, Intel Xeon).", "HSE06 single point, 4 runs (171 atoms): 905 to 3,491 s each on 16 vCPUs (AMD EPYC, Intel Xeon).", "r²SCAN relaxation, with no result as it passed its time limit: 21,604 s on 16 vCPUs (AMD EPYC)."]}